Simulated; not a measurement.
{"fragment": "SiBr3CH3", "formula": "SiCH3Br3", "face": "Mo₅Si₃(110)", "about": "Part of a network of reactions for the thermal atomic layer deposition of Mo5Si3 on itself. The slab was cut from the crystal at rev-vdW-DF2's lattice (a = 9.661, c = 4.905 Å), and is 6.8 Å thick, with its lowest 39% of atoms held and Si outermost. In rev-vdW-DF2 it had the lowest surface energy of 18 endings of 3 low-index faces that aren't polar, each in its smallest cell, at chemical potentials midway between those of the film's equilibria with its two neighbouring solids. In rev-vdW-DF2's tests of this slab with Cl, CO and an adatom, a finer k-mesh than the energies' moved an energy of adsorption by up to 0.01 eV (0.7%), a wider cell (where the site was the same) by 0.010 eV (0.5%), and more held layers by 0.11 eV (5.8%), where the percentages are of those energies' mean size.", "method": "Plane-wave PAW DFT. rev-vdW-DF2 made the structures and vibrations, from starts that learned potentials proposed, and r²SCAN+rVV10, optB88-vdW and RPBE are single points on those structures. optB88-vdW is close kin to rev-vdW-DF2, so their agreement shows little, and RPBE has no dispersion, so it binds large fragments too weakly. A star marks what is adsorbed. Each fragment is alone in its cell on a clean face, where a film that grows is crowded and rough. Energies are electronic, with no zero-point energy unless they say so. The slab is Mo30Si24, with its lowest 21 atoms held, in a cell of 1.01 nm² by 25 Å, with a dipole correction. Its k-mesh is 2×2 shifted for structures and 3×3 for energies, which are extrapolated from a Gaussian smearing of 0.2 eV. Each energy had a search for lower electronic states. rev-vdW-DF2's also tested for a magnet, and the other methods have spin only where it found one. Free molecules and solids were relaxed in rev-vdW-DF2 too, in cells and meshes of their own, and each method has one cutoff for them and the slab. Atoms count as bonded within 1.22 times the sum of their covalent radii plus 0.1 Å, and hollows of different stacking aren't told apart. Wavenumbers are with the slab held still, so by the reduced mass the stretch of a bond to one of its atoms is too low, by up to about half where that atom is much the lighter.", "search": "The learned potential PET-MAD relaxed 112 starts, which were made by bringing the free molecule down onto the face, so a form that lies behind a barrier isn't among them. It then tried 96 changes to the lowest. Another learned potential relaxed 144 more starts. DFT relaxed 5 of the proposed structures.", "known_errors": ["Against 9 binding energies of H, O and small molecules on Ru, Rh and Ir, derived from measurements, the mean absolute error was 0.33 eV (29% of the mean size) in rev-vdW-DF2, 0.49 (43%) in r²SCAN+rVV10, 0.33 (29%) in optB88-vdW and 0.29 (25%) in RPBE. In rev-vdW-DF2, all of them were too strong. RPBE's error is mostly that of NH₃ and two alkanes, which it binds too weakly or not at all. In rev-vdW-DF2, 7 differences between them of over 0.2 eV (0.61 on average) were 25% off, and 100% had the right sign. So rev-vdW-DF2 missed our pass mark (0.2 eV and 25%, with differences under 50% off and 85% right in sign). Trends between faces are barely tested. No measured case had a halogen, a precursor or a large ligand, or was on Mo or a compound.", "A random 75 early fragments were searched again, about three times as hard and from another seed. In rev-vdW-DF2 that found a state over 0.1 eV lower (3% of a mean formation energy) in 6 of them, by at most 0.8 eV. The larger ones among them had had about 50 to 65 starts on PET-MAD, where later ones have 112."], "adsorption_energy_eV": {"reaction": "SiBr3CH3(g) → SiBr3CH3*", "rev-vdW-DF2": -0.49, "r²SCAN+rVV10": -0.52, "optB88-vdW": -0.61, "RPBE": 0.28, "range": "0.89 eV, 187% of their mean size (0.12 eV without RPBE)", "signs": "differ, but only by RPBE's"}, "formation_energy_eV": {"reaction": "CH4(g) + SiH4(g) + 3 HBr(g) → SiBr3CH3* + 4 H2(g)", "rev-vdW-DF2": -2.73, "r²SCAN+rVV10": -2.87, "optB88-vdW": -2.93, "RPBE": -1.58, "range": "1.35 eV, 53% of their mean size (0.20 eV without RPBE)", "signs": "agree"}, "desorption": {"about": "Whole, by detailed balance with an ideal gas, assuming that every collision sticks with no barrier, on 15 sites a nm². It may react sooner. The adsorbate's atoms vibrate harmonically on a rigid slab, with imaginary modes and those under 50 cm⁻¹ raised to that, which understates the entropy of what is loosely bound.", "°C": [200, 300, 400], "rev-vdW-DF2_zero_point_change_on_adsorbing_eV": 0.02, "free_energy_of_adsorption_at_10_Pa_eV": {"rev-vdW-DF2": [0.81, 1.07, 1.32], "r²SCAN+rVV10": [0.78, 1.04, 1.29], "optB88-vdW": [0.69, 0.94, 1.2]}, "log10_rate_constant_per_s": {"rev-vdW-DF2": [12.4, 13.1, 13.5], "r²SCAN+rVV10": [12.0, 12.7, 13.3], "optB88-vdW": [11.0, 11.9, 12.6], "range": [1.4, 1.2, 0.9]}, "unbound_at_this_structure_or_too_weakly_bound_for_a_rate_in": ["RPBE"]}, "in_rev-vdW-DF2": {"bonded": "no bond to the slab", "bonds_to_the_slab_Å": "none, and the nearest contact is 3.82 Å", "own_bonds_Å": {"C1–H2": 1.1, "C1–H3": 1.1, "C1–H4": 1.1, "C1–Si5": 1.86, "Si5–Br6": 2.23, "Si5–Br7": 2.23, "Si5–Br8": 2.23}, "bader_charge_e": -0.04, "bader_charges_e": {"C1": -0.73, "H2": 0.04, "H3": 0.04, "H4": 0.04, "Si5": 2.56, "Br6": -0.67, "Br7": -0.66, "Br8": -0.67}, "work_function_eV": {"clean": 4.92, "with_it": 4.17}, "largest_move_of_a_slab_atom_Å": 0.01, "wavenumbers_cm-1": "9 12 14 22 25 31 96 96 148 169 171 177 299 431 435 718 786 788 1237 1397 1398 2951 3040 3041", "poses_and_their_eV_above_it_on_the_structures_mesh": [["no bond to the slab", 0.0], ["Br to 1 Mo", 0.0]], "structure_Å": "C1 0.00 0.00 5.58; H2 -0.48 -0.99 5.66; H3 1.00 -0.04 6.04; H4 -0.61 0.74 6.11; Si5 0.15 0.48 3.79; Br6 -1.86 0.57 2.84; Br7 1.12 2.47 3.61; Br8 1.39 -1.02 2.70"}, "run_times": ["a search for a fragment's poses with the learned potential PET-MAD (62 atoms): 774 s on 16 vCPUs (Intel Xeon).", "relaxations with a learned potential, and not DFT (62 atoms): 19 s on one shared H100.", "rev-vdW-DF2 relaxation of a slab, 7 runs (54 to 62 atoms): 20 to 378 s each on 16 vCPUs (AMD EPYC, Intel Xeon).", "rev-vdW-DF2 single point on a slab, with a search for lower electronic states, 4 runs (54 to 62 atoms): 17 to 536 s each on 16 vCPUs (AMD EPYC, Intel Xeon).", "r²SCAN+rVV10 single point on a slab, with a search for lower electronic states, 2 runs (54 to 62 atoms): 51 to 81 s each on 16 vCPUs (AMD EPYC).", "optB88-vdW single point on a slab, with a search for lower electronic states, 2 runs (54 to 62 atoms): 41 to 49 s each on 16 vCPUs (Intel Xeon).", "RPBE single point on a slab, with a search for lower electronic states, 2 runs (54 to 62 atoms): 23 to 41 s each on 16 vCPUs (AMD EPYC, Intel Xeon).", "rev-vdW-DF2 force constants of an adsorbate by finite differences in the DFT code, 2 runs (62 atoms): 197 to 654 s each on 16 vCPUs (AMD EPYC, Intel Xeon)."]}